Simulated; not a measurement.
{"title": "Electromigration: the electrons' wind on dissolved V as it jumps into a vacancy of Nb", "method": "Plane-wave PAW DFT, at 570 eV with a Fermi–Dirac smearing of 0.1 eV and no spin–orbit coupling, in a cell of 64 sites at the cold lattice. r²SCAN relaxed this named jump's ends, from shaken starts, and its path, by a nudged elastic band of five images, and searched its start and top for lower electronic states. Other routes through the crystal weren't searched here. On a spline through that band, and with no further relaxation, 19 images (half of them by symmetry) gave self-consistent Hamiltonians on 5×5×5 k-points, which the program projected on s, p and d orbitals on 2×2×2. The highest energy is that of a parabola through the top three. The wind is from our own script, and not from that program. It sets each Hamiltonian into the infinite crystal, solves for the scattered waves at the Fermi level (broadened by 0.06 eV) to all orders, fills them as a current would with one relaxation time for all, in both spins, and sums their work on the atom and its yielding neighbours. Between images it interpolates the Hamiltonians by a cubic, and takes more points of that wherever the force peaks. PBEsol and RPBE take the same path, scaled to each one's own volume of the crystal, and start from the same spin state. This is a jump in the bulk, whereas atoms in a thin line mostly move along its boundaries and faces.", "our tests": "From cells of 64 sites to ones of 108 or 125, r²SCAN's K changed by 1 to 11% for the own atoms of Al, Cu and Mo, by 9 µΩ·cm (over half of a value near zero) for Rh's, and by 40% for Ni in NiAl. From about 100 sites to twice as many, it changed by 7% for that jump and by 4% for one of Al in CuAl2. Twice as many images changed it by 2% or less for Mn in Cu and Nb in Al3Nb, by 3 and 12 µΩ·cm (17% and nearly all, of values near zero) for Ir in IrAl and Rh in RhSi, and by 6 to 48% for Co in Cu, Rh, Ir, W and Co2Si, whose electronic state seems to switch on the way. A band of 11 images changed it by at most 5% in five crooked jumps, and twice the broadening raised Mo's by 11%. On unrelaxed jumps in PBEsol, a rough second route through the program's own linear response gave the force at the top within about 15% in Cu and Al and 35% in Mo. The single relaxation time is untested, and matters most where electrons and holes nearly cancel.", "lab check": "This method missed its lab check. Against 14 firmly measured effective charges times resistivities, nearly all in noble or simple metals, the main method had the wrong sign in 1 (sodium, whose cold cell distorted), and erred by a factor of 1.7 on average, with a wrong sign counted as tenfold. Against 14 less certain ones it had the wrong sign in 4, and the factor was 3.3. In transition metals its sign was wrong in 3 of 4. Most measurements include the direct force, and laboratories differ severalfold. We found none for Ru, Mo, Rh, Ir, W or a compound.", "host": {"formula": "Nb", "structure": "bcc", "space group": "Im-3m (229)", "a, b and c in r²SCAN, Å": [3.304, 3.304, 3.304]}, "jump": {"sites": "from the Nb site to another", "length, Å": 2.86, "in units of a, b and c": [0.5, 0.5, 0.5]}, "result": {"about": "K is the current's work over the whole jump, divided by the jump's length, the charge e and the current density. It's negative where the atom is pushed along the electrons' flow, towards the anode, and K over the metal's resistivity is the wind's part of this jump's effective charge Z*. The field's direct force isn't in it. An element's measured Z* combines all the jumps that carry it through the crystal, and a solute's also has the flow of vacancies around it.", "the wind's coefficient K, in µΩ·cm, for a current along the jump": {"r²SCAN": 85, "PBEsol": 87, "RPBE": 97}, "K with the Fermi level 0.05 eV lower and higher, in r²SCAN": [78, 90], "direction": "As calculated, with the current along the jump, the wind pushes it against the electrons' flow in each method, and their range is 13% of their mean. K's real sign may be the opposite, since this method often had the wrong sign against the few, uncertain measurements in transition metals. This record's doubts may reach the sign too.", "the size of its mean force at 10 MA/cm², in r²SCAN, eV/µm": 0.085, "the highest energy over the start, with no current, eV": {"r²SCAN": 0.82, "PBEsol": 0.76, "RPBE": 0.7}, "rates": {"about": "The common logarithm of (kT/h) exp(−E/kT), per second, for this jump once the vacancy is there, with the highest energy as E. The prefactor is assumed, so it may be a power of ten or two off. In our tests, larger cells changed such barriers by up to 7%, or by up to about 2.5 powers of ten at 105 °C.", "105 °C": {"r²SCAN": 2.0, "PBEsol": 2.8, "RPBE": 3.6}, "400 °C": {"r²SCAN": 7.0, "PBEsol": 7.5, "RPBE": 7.9}}}, "along the path, in r²SCAN": {"the atom's progress along the jump at each image, Å": [-0.01, 0.12, 0.25, 0.4, 0.56, 0.74, 0.91, 1.09, 1.26, 1.43, 1.6, 1.77, 1.95, 2.12, 2.3, 2.46, 2.61, 2.74, 2.87], "energy at each image, eV": [0.0, 0.02, 0.08, 0.19, 0.34, 0.5, 0.64, 0.74, 0.8, 0.82, 0.8, 0.74, 0.64, 0.5, 0.34, 0.19, 0.08, 0.02, 0.0], "K in each stretch between images, µΩ·cm": [-14, 1, 20, 43, 69, 100, 135, 165, 185, 184, 166, 135, 100, 69, 43, 20, 1, -14], "its nearest atoms in r²SCAN, Å": {"at the start": ["1 Nb at 2.80", "2 Nb at 2.81", "3 Nb at 2.84", "1 Nb at 2.85", "1 Nb at 3.14", "2 Nb at 3.15", "2 Nb at 3.27", "1 Nb at 3.28"], "at the top": ["1 Nb at 2.74", "5 Nb at 2.75"]}, "its moment at each image, μB": [1.6, 1.6, 1.7, 1.6, 1.6, 1.6, 1.6, 1.6, 1.7, 1.7, 1.7, 1.6, 1.6, 1.6, 1.6, 1.6, 1.7, 1.6, 1.6], "the whole defect's resistivity, µΩ·cm per at.%": {"by our script, with Ziman's formula, along the jump": {"at the start": 7.41, "at the middle image": 8.57}, "at the start, as a mean over directions": {"by that formula": 7.4, "by the program's own solver, in r²SCAN": 7.27}}}, "doubts": ["Some of these results are doubtful; see the notes after them."], "series": ["The electrons' wind on dissolved V in conductors for wiring", "The electrons' wind on atoms that jump 2.86 Å into a vacancy of Nb"], "structures, in r²SCAN": {"crystal": {"primitive vectors, Å": [[-1.6522, 1.6522, 1.6522], [1.6522, -1.6522, 1.6522], [1.6522, 1.6522, -1.6522]], "atoms, Å": ["Nb 0 0 0"], "supercell, in primitive vectors": [[4, 0, 0], [0, 4, 0], [0, 0, 4]]}, "the jump's two sites, Å": [[0.0, 0.0, 0.0], [1.6522, 1.6522, 1.6522]], "the atom and its nearest at the start, from its first site": ["V -0.008 -0.009 -0.005", "Nb -1.627 -1.626 1.614", "Nb 1.613 -1.626 -1.627", "Nb -1.626 1.61 -1.628", "Nb 1.615 -1.689 1.614", "Nb -1.649 -1.65 -1.648", "Nb -1.693 1.614 1.613", "Nb 1.614 1.613 -1.692", "Nb 0.115 0.115 3.134", "Nb 3.134 0.117 0.12", "Nb 0.113 3.136 0.115", "Nb -3.281 -0.015 -0.016", "Nb -0.013 -3.283 -0.014", "Nb -0.016 -0.016 -3.285", "Nb 0.068 3.237 3.237", "Nb 3.24 0.068 3.241", "Nb 3.239 3.239 0.071"], "the atom and its nearest at the top, from its first site": ["V 0.825 0.826 0.826", "Nb -1.675 1.626 1.625", "Nb 3.327 0.027 0.028", "Nb 1.628 -1.676 1.629", "Nb 0.024 3.328 0.024", "Nb 1.626 1.628 -1.68", "Nb 0.026 0.024 3.332", "Nb 1.601 -1.56 -1.561", "Nb -1.562 -1.562 1.6", "Nb 0.051 3.213 3.214", "Nb 3.214 3.214 0.052", "Nb -1.563 1.601 -1.564", "Nb 3.215 0.051 3.217", "Nb 3.228 3.228 3.222", "Nb -1.576 -1.577 -1.571", "Nb 0.017 -3.326 0.015", "Nb 1.635 4.978 1.637", "Nb -3.328 0.015 0.014", "Nb 1.639 1.638 4.979", "Nb 0.013 0.014 -3.327", "Nb 4.981 1.637 1.638"]}, "notes_on_the_results": {"doubts": ["The search found moments, which the wind's runs have, but the path was relaxed without them."]}, "run_times": ["r²SCAN relaxation of the perfect crystal (1 atoms): 4 s on 8 vCPUs (AMD EPYC).", "r²SCAN relaxations and nudged elastic band in the DFT code (63 atoms): 4,987 s on 16 vCPUs (Intel Xeon 6975P-C).", "r²SCAN single points along a jump, with their models in local orbitals, in the DFT code (63 atoms): 4,603 s on 16 vCPUs (Intel Xeon 6975P-C).", "PBEsol stresses of the perfect crystal, for its volume, in the DFT code (1 atoms): 7 s on 8 vCPUs (AMD EPYC).", "PBEsol single points along a jump, with their models in local orbitals, in the DFT code (63 atoms): 4,551 s on 16 vCPUs (AMD EPYC 9755).", "RPBE stresses of the perfect crystal, for its volume, in the DFT code (1 atoms): 7 s on 8 vCPUs (AMD EPYC).", "RPBE single points along a jump, with their models in local orbitals, in the DFT code (63 atoms): 6,090 s on 16 vCPUs (Intel Xeon Platinum 8488C).", "r²SCAN residual resistivity in the DFT code (63 atoms): 886 s on 16 vCPUs (AMD EPYC 9755)."]}